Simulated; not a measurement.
{"formula": "NiRh9Ir2", "space_group": "P4/mmm", "property": "Bader charges", "method": {"name": "r²SCAN, with Bader's analysis of the density", "program": "our DFT code", "known_error": "In our tests on over 100 crystals, our DFT code's and VASP's mean charges of an element differed by 0.01 e in the median, and by about 0.3 e at most, in perchlorates, where our DFT code's match a calculation with all the electrons."}, "notes": ["Sites are numbered by element in the order of the structure's list, and are given only where an element's atoms differ by 0.05 e or more.", "A Bader charge is not an oxidation state: in a salt it's usually smaller, and in an alloy it also counts how the atoms share the space.", "Our own script averages the atoms' charges, and gives any maximum of the density on a bond between two like atoms of a non-metal or metalloid to those atoms.", "Electrons between the atoms, as in an electride, count as an atom's unless the density has a maximum there.", "The values leave out spin–orbit coupling.", "The remaining notes are on the crystal's structure and ground state.", "r²SCAN can give a metal moments that are too large, or that the real one lacks, and can choose the wrong order."], "caution": "The crystal's structure or ground state is in some doubt; see the notes after the results.", "values": {"mean_charges_e": {"Ni": 0.24, "Rh": 0.01, "Ir": -0.15}, "charges_of_unlike_sites_e": {"Rh1": -0.08, "Rh2": 0.05, "Rh3": 0.05, "Rh4": -0.02}, "mean_basin_volumes_Å3": {"Ni": 10.5, "Rh": 13.6, "Ir": 15.2}}, "structure": {"cell": {"a": 3.791, "c": 11.348}, "sites": [["Ni", "1a", 0, 0, 0], ["Rh", "1c", 0.5, 0.5, 0], ["Rh", "2e", 0, 0.5, 0.5], ["Rh", "2h", 0.5, 0.5, 0.3332], ["Rh", "4i", 0, 0.5, 0.1638], ["Ir", "2g", 0, 0, 0.3291]], "relaxed_in": "r²SCAN", "starting_structure": "a calculated one from the Alexandria database"}, "ground_state": {"method": "r²SCAN", "program": "our DFT code", "energy_above_hull_meV_per_atom": 19, "magnetic_order": "antiferromagnetic", "kind_of_order_is_decided_in_this_method": false}, "notes_on_the_results": {"notes": ["The remaining notes are on the crystal's structure and ground state.", "The magnetic order is undecided, since the lowest states are too close to rank with confidence."]}, "run_times": {"this_property": ["Our DFT code, r²SCAN single point with Bader charges (24 atoms, 324 k-points, spin-polarised): 91 s on 16 vCPUs (AMD EPYC)."]}}